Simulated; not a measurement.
{"formula": "LaNiGe2", "space_group": "Cmmm", "property": "orbital make-up of the electronic states", "method": {"name": "r²SCAN, with Löwdin's projections of the states", "program": "our DFT code", "known_error": "In our tests on 61 crystals, our DFT code and VASP agreed within 0.05 eV on a centre and 1 point on a share nine times in ten, but another choice of orbitals often changes a share by 10 to 60% of itself, and typically moves a centre by 0.1 eV, or by 0.3 for an early metal's d and 0.7 for a metal's p."}, "notes": ["Our DFT code projects the states on free atoms' orbitals, made orthogonal by Löwdin's method, and our own script averages over energy, so counts and shares are approximate.", "A shell's centre is the mean energy of the middle 80% of its filled states, over all its element's atoms, and its marks are the means around their 10% and 90% points. Its count includes its share of the bonds, so a formally empty shell has one too.", "Energies are from the Fermi level, and states are counted down to −12 eV, or −17 for La 5d, Ge 4s and Ge 4p. A shell may have gaps between its marks, so its centre is a mean and needn't be a level. Weight in a distant band can pull a mark far out, and the centre too.", "Densities of states are of both spins, and are converged to about 5%, except beside narrow peaks and in dips. Those at the Fermi level are averaged over about 0.1 eV, so beside a steep edge they take in its tail.", "The rest of the states lies in shells that aren't named, such as most elements' outer s, or in no orbital, as between the atoms. Most metals' empty p shells aren't projected on, so their neighbours' counts and shares take in part of that weight.", "The d shell of La is wide enough to take in part of the neighbours' states, so its weight in the filled states and at the Fermi level can be too high.", "The f shell of La is empty in the free atom, so its count is mixed in from other states, and its weight in the filled states and at the Fermi level depends much on the projection."], "structure": {"cell": {"a": 4.209, "b": 17.087, "c": 4.327}, "sites": [["La", "4i", 0, 0.3556, 0], ["Ni", "4j", 0, 0.0715, 0.5], ["Ge", "2a", 0, 0, 0], ["Ge", "2c", 0.5, 0, 0.5], ["Ge", "4j", 0, 0.2083, 0.5]], "relaxed_in": "r²SCAN", "starting_structure": "a calculated one from the Alexandria database"}, "values": {"filled_shells": {"La 5d": {"electrons_per_atom": 2.2, "centre_eV": -2.71, "lower_mark_eV": -8.5, "upper_mark_eV": -0.5}, "La 4f": {"electrons_per_atom": 0.2, "centre_eV": -1.8, "lower_mark_eV": -5.6, "upper_mark_eV": -0.3}, "Ni 3d": {"electrons_per_atom": 8.9, "centre_eV": -2.2, "lower_mark_eV": -3.7, "upper_mark_eV": -1.0}, "Ge 4s": {"electrons_per_atom": 1.4, "centre_eV": -8.9, "lower_mark_eV": -10.8, "upper_mark_eV": -4.7}, "Ge 4p": {"electrons_per_atom": 2.8, "centre_eV": -3.16, "lower_mark_eV": -7.1, "upper_mark_eV": -0.9}}, "states_at_the_fermi_level_per_eV_per_atom": 0.46, "mean_states_per_eV_per_atom_in_ranges_from_the_fermi_level": {"−1.5 to 0 eV": 0.62, "−0.3 to 0 eV": 0.47, "0 to 0.3 eV": 0.48, "0 to 1.5 eV": 0.44}, "shares_at_the_fermi_level_percent": {"Ni 3d": 36, "Ge 4p": 27, "La 5d": 24, "Ge 4s": 5, "La 4f": 4, "the rest": 4}, "states_at_the_fermi_level_per_eV_per_atom_of_its_element": {"La 5d": 0.44, "La 4f": 0.078, "Ni 3d": 0.66, "Ge 4s": 0.047, "Ge 4p": 0.25}}, "ground_state": {"method": "r²SCAN", "program": "our DFT code", "energy_above_hull_meV_per_atom": 63, "magnetic_order": "none"}, "notes_on_the_results": {"notes": ["Within 1.5 eV of the Fermi level the density of states, per eV and atom and averaged over about 0.1 eV, is highest (0.94) at the lower end of that range. Within 1.5 eV of the Fermi level it is lowest (0.33) at +0.60 eV.", "The remaining notes are on the crystal's structure and ground state.", "The crystal lies 63 meV per atom above another structure of this formula, one from the Materials Project in space group Cmcm."]}, "run_times": {"this_property": ["Our DFT code, r²SCAN single point with density of states (8 atoms, 648 k-points, 3,840-point k-mesh for the density of states): 65 s on 16 vCPUs (Intel Xeon)."]}}